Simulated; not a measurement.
{"formula": "KZnP", "space_group": "P6_3/mmc", "property": "spin–orbit splittings at the band edges", "method": {"name": "r²SCAN with spin–orbit coupling", "program": "dft", "known_error": "In our tests on 11 semiconductors with no atom heavier than tellurium, r²SCAN's split-off energies were typically 5% under the measured ones (in Carrier and Wei, arXiv:cond-mat/0403409), while its gaps are usually too narrow, and its spin splittings have had only one test against measurement (Sakano et al., arXiv:1205.3005)."}, "notes": ["The bands, and so the gap, were made self-consistent with spin–orbit coupling, with no atom moved.", "The crystal has an inversion, which with time reversal keeps every level twofold, so no band's spins are split.", "The remaining notes are on the crystal's structure and ground state.", "The gap in r²SCAN is typically 20 to 30% too narrow, by our tests."], "structure": {"cell": {"a": 4.061, "c": 10.148}, "sites": [["K", "2a", 0, 0, 0], ["Zn", "2c", "1/3", "2/3", 0.25], ["P", "2d", "1/3", "2/3", 0.75]], "relaxed_in": "r²SCAN", "starting_structure": "a measured one from the Crystallography Open Database"}, "values": {"r²SCAN_gap_without_the_coupling_eV": 1.35, "r²SCAN_gap_with_the_coupling_eV": 1.33, "valence_top_at": "Γ", "conduction_bottom_at": "Γ", "valence_spin_splitting_meV": 0, "valence_spin_splitting_coefficient_α_eV_Å": 0, "conduction_spin_splitting_meV": 0, "conduction_spin_splitting_coefficient_α_eV_Å": 0}, "ground_state": {"method": "r²SCAN", "program": "dft", "energy_above_hull_meV_per_atom": 0, "magnetic_order": "none"}, "notes_on_the_results": {"notes": ["Without the coupling, neither edge is a threefold level that lies clear of the other bands, so no split-off energy is given."]}, "run_times": {"this_property": ["r²SCAN+SOC single point with band energies (6 atoms, 108 k-points, with a search for the band edges over many further k-points): 5 s on 16 vCPUs (AMD EPYC)."]}}